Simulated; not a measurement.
{"series": "CH3CHC(O)CHCHCHCH* + O* → CH3CHC(O)CHCHCHC* + OH*, on the clean faces of conductors", "what_changes": "the face", "about": "These values are gathered from the members' own records, and the series may have further members that aren't given here. A pair of members is compared in the methods that have both. The methods disagree on it if two put it in opposite orders, each by more than any stated margin, and it's otherwise too close to tell if one is within that margin. Signs are counted likewise. A percentage is null where the mean size is within the margin. Agreement between methods doesn't show that they're right.", "quantities": [{"quantity": "the reaction's energy, in eV", "methods_and_checks": ["Plane-wave PAW DFT. rev-vdW-DF2 made the structures and vibrations, from starts that learned potentials proposed, and r²SCAN+rVV10, optB88-vdW and RPBE are single points on those structures. optB88-vdW is close kin to rev-vdW-DF2, so their agreement shows little, and RPBE has no dispersion, so it binds large fragments too weakly. A star marks what is adsorbed. Each fragment is alone in its cell on a clean face, where a film that grows is crowded and rough. Energies are electronic, with no zero-point energy unless they say so. Against 9 binding energies of H, O and small molecules on Ru, Rh and Ir, derived from measurements, the mean absolute error was 0.33 eV (29% of the mean size) in rev-vdW-DF2, 0.49 (43%) in r²SCAN+rVV10, 0.33 (29%) in optB88-vdW and 0.29 (25%) in RPBE. In rev-vdW-DF2, all of them were too strong. RPBE's error is mostly that of NH₃ and two alkanes, which it binds too weakly or not at all. In rev-vdW-DF2, 7 differences between them of over 0.2 eV (0.61 on average) were 25% off, and 100% had the right sign. So rev-vdW-DF2 missed our pass mark (0.2 eV and 25%, with differences under 50% off and 85% right in sign). Trends between faces are barely tested. No measured case had a halogen, a precursor or a large ligand, or was on Mo or a compound."], "members": [{"member": "Ir(111)", "rev-vdW-DF2": 0.28, "r²SCAN+rVV10": 0.23, "optB88-vdW": 0.3, "RPBE": 0.21}, {"member": "Rh(111)", "rev-vdW-DF2": 0.19, "r²SCAN+rVV10": 0.14, "optB88-vdW": 0.2, "RPBE": 0.2}], "agreement": {"margin": 0.05, "all methods but RPBE": {"on_each_member's_sign": {"agree": 2, "disagree": 0}, "on_each_pair's_order": {"agree": 1, "disagree": 0}}, "all methods": {"on_each_member's_sign": {"agree": 2, "disagree": 0}, "on_each_pair's_order": {"agree": 0, "disagree": 0, "too_close_to_tell": 1}}, "r²SCAN+rVV10 against rev-vdW-DF2": {"on_each_member's_sign": {"agree": 2, "disagree": 0}, "on_each_pair's_order": {"agree": 1, "disagree": 0}, "mean_difference": -0.05, "mean_absolute_difference_as_percent_of_the_mean_size": 21.3, "mean_absolute_difference_in_changes_between_members_as_percent_of_their_mean_size": 0.0}, "optB88-vdW against rev-vdW-DF2": {"on_each_member's_sign": {"agree": 2, "disagree": 0}, "on_each_pair's_order": {"agree": 1, "disagree": 0}, "mean_difference": 0.015, "mean_absolute_difference_as_percent_of_the_mean_size": 6.4, "mean_absolute_difference_in_changes_between_members_as_percent_of_their_mean_size": 11.1}, "RPBE against rev-vdW-DF2": {"on_each_member's_sign": {"agree": 2, "disagree": 0}, "on_each_pair's_order": {"agree": 0, "disagree": 0, "too_close_to_tell": 1}, "mean_difference": -0.03, "mean_absolute_difference_as_percent_of_the_mean_size": 17.0, "mean_absolute_difference_in_changes_between_members_as_percent_of_their_mean_size": 88.9}}}, {"quantity": "the barrier, as the rise from the reactants to the highest of them, the top and the products, in eV", "methods_and_checks": ["Plane-wave PAW DFT. rev-vdW-DF2 made the structures and vibrations, from starts that learned potentials proposed, and r²SCAN+rVV10, optB88-vdW and RPBE are single points on those structures. optB88-vdW is close kin to rev-vdW-DF2, so their agreement shows little, and RPBE has no dispersion, so it binds large fragments too weakly. A star marks what is adsorbed. Each fragment is alone in its cell on a clean face, where a film that grows is crowded and rough. Energies are electronic, with no zero-point energy unless they say so. Against 15 barriers of small molecules on Ru, Rh, Ir and NiAl, derived from measurements (three are those of functionals that match molecular beams, one of them RPBE), the mean absolute error was 0.41 eV (46% of the mean size) in rev-vdW-DF2, 0.50 (55%) in r²SCAN+rVV10, 0.35 (39%) in optB88-vdW and 0.16 (18%) in RPBE. On average rev-vdW-DF2 put the 7 from the gas 0.56 eV (77%) too low, the 5 splittings on the surface 0.29 eV (31%) too low and the 3 recombinations 0.28 eV (22%) too high. In rev-vdW-DF2, 29 differences between them of over 0.2 eV (0.87 on average) were 58% off, and 86% had the right sign. So rev-vdW-DF2 missed our pass mark (0.2 eV and 25%, with differences under 50% off and 85% right in sign). RPBE met it. Trends between faces are barely tested. No measured case had a halogen, a precursor or a large ligand, or was on Mo or a silicide."], "members": [{"member": "Ir(111)", "rev-vdW-DF2": 1.43, "r²SCAN+rVV10": 1.48, "optB88-vdW": 1.48, "RPBE": 1.45}, {"member": "Rh(111)", "rev-vdW-DF2": 1.28, "r²SCAN+rVV10": 1.35, "optB88-vdW": 1.32, "RPBE": 1.32}], "agreement": {"margin": 0.05, "all methods but RPBE": {"on_each_member's_sign": {"agree": 2, "disagree": 0}, "on_each_pair's_order": {"agree": 1, "disagree": 0}}, "all methods": {"on_each_member's_sign": {"agree": 2, "disagree": 0}, "on_each_pair's_order": {"agree": 1, "disagree": 0}}, "r²SCAN+rVV10 against rev-vdW-DF2": {"on_each_member's_sign": {"agree": 2, "disagree": 0}, "on_each_pair's_order": {"agree": 1, "disagree": 0}, "mean_difference": 0.06, "mean_absolute_difference_as_percent_of_the_mean_size": 4.4, "mean_absolute_difference_in_changes_between_members_as_percent_of_their_mean_size": 13.3}, "optB88-vdW against rev-vdW-DF2": {"on_each_member's_sign": {"agree": 2, "disagree": 0}, "on_each_pair's_order": {"agree": 1, "disagree": 0}, "mean_difference": 0.045, "mean_absolute_difference_as_percent_of_the_mean_size": 3.3, "mean_absolute_difference_in_changes_between_members_as_percent_of_their_mean_size": 6.7}, "RPBE against rev-vdW-DF2": {"on_each_member's_sign": {"agree": 2, "disagree": 0}, "on_each_pair's_order": {"agree": 1, "disagree": 0}, "mean_difference": 0.03, "mean_absolute_difference_as_percent_of_the_mean_size": 2.2, "mean_absolute_difference_in_changes_between_members_as_percent_of_their_mean_size": 13.3}}}]}